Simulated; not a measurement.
{"formula": "Sr3CaHf4O12", "space_group": "Pm", "property": "point defect", "of": {"defect": "O vacancy", "site": ["O", "1b", 0.0655, 0.5, 0.5124]}, "method": {"name": "HSE06 supercell at one k-point, with the atoms held where r²SCAN left them after a search in PBEsol, and corrected for its size", "program": "VASP 6.6.1, with our DFT code for the band gap and the permittivities, and pydefect 0.10.1 for the correction", "known_error": "Seven anion vacancies' levels were 0.5 eV from measured ones on average."}, "notes": ["The remaining notes are on the crystal's structure and ground state.", "The gap in r²SCAN is typically 20 to 30% too narrow, by our tests."], "caution": "Some of these results are doubtful; see the notes after them.", "structure": {"cell": {"a": 5.718, "b": 8.121, "c": 5.782, "beta": 90.16}, "sites": [["Sr", "1a", 0, 0, 0], ["Sr", "1a", 0.4846, 0, 0.507], ["Sr", "1b", 0.4981, 0.5, 0.4436], ["Ca", "1b", 0.9856, 0.5, 0.9306], ["Hf", "2c", 0.4928, 0.2525, 0.9738], ["Hf", "2c", 0.9938, 0.2519, 0.4712], ["O", "1a", 0.5635, 0, 0.9655], ["O", "1a", 0.9202, 0, 0.4485], ["O", "1b", 0.0655, 0.5, 0.5124], ["O", "1b", 0.3994, 0.5, 0.9856], ["O", "2c", 0.2092, 0.2093, 0.757], ["O", "2c", 0.2846, 0.2158, 0.2631], ["O", "2c", 0.7085, 0.2872, 0.6882], ["O", "2c", 0.7877, 0.3009, 0.1794]], "relaxed_in": "r²SCAN", "starting_structure": "a calculated one from the Materials Project"}, "values": {"host_band_gap_eV": 5.91, "stable_charges": [2, 1, 0], "further_charges_may_be_stable": true, "transition_levels": [{"charges": "+2/+1", "above_valence_band_eV": 3.6, "below_conduction_band_eV": 2.31}, {"charges": "+1/0", "above_valence_band_eV": 4.51, "below_conduction_band_eV": 1.4}]}, "ground_state": {"method": "r²SCAN", "program": "our DFT code", "energy_above_hull_meV_per_atom": 8, "magnetic_order": "none"}, "notes_on_the_results": {"notes": ["Charges from +2 to 0 were calculated, in a supercell of 80 atoms whose images lie 11.4 Å apart. There, at one mean-value k-point, away from Γ, VASP relaxed eight defect structures with PBEsol, and then, with r²SCAN, the best at each charge that the defect held. A relaxation stops, often at its first step in the second functional, once it is predicted to gain under 4 meV more in the first or 8 meV in the second, and that gain is counted. One that runs out of steps may have up to 50 meV left. The size correction (after Kumagai and Oba) uses a static permittivity of 26 to 33 by axis. Of three sites it is on the one that is lowest at a charge of +2, by 0.11 and 0.14 eV in PBEsol. Its other charges were started only there, and on another site its levels may differ. Of the eight sites that O has, only three were calculated.", "VASP then ran HSE06 on three of the defect's structures and on the perfect cell, with the atoms held. Those are the states that were stable in r²SCAN or might become so, and the hybrid hasn't tested any other charge. The valence-band top is the perfect cell's highest level, moved by r²SCAN's step from its k-point to the true top, and the gap of 5.9 eV is HSE06's by our DFT code. These values leave out spin–orbit coupling, which narrows the ground state's gap by 0.09 eV.", "As the Fermi level rises through the gap, the defect's charge goes from +2 to +1, then 0. (+2/+1) lies 3.60 eV above the valence-band top and 2.31 eV below the conduction-band bottom. (+1/0) lies 4.51 eV above the valence-band top and 1.40 eV below the conduction-band bottom. No negative state was found to be stable in the gap.", "Counting from the valence-band top, the study from r²SCAN's energies, in the same gap, has (+2/+1) at 3.58 eV; (+1/0) at 4.54 eV.", "At a charge of +2, its 2 nearest Hf (at first 2.07 Å away) move about 0.2 Å outwards, its nearest Ca (at first 2.46 Å away) moves about 0.25 Å outwards, and its nearest Sr (at first 2.51 Å away) moves about 0.15 Å outwards. At a charge of +1, with one unpaired electron and 51% of the atoms' spin on two Hf, its 2 nearest Hf (at first 2.07 Å away) move about 0.1 Å outwards, its nearest Ca (at first 2.46 Å away) moves about 0.1 Å outwards, and its nearest Sr (at first 2.51 Å away) moves about 0.05 Å outwards. At a charge of 0, its 2 nearest Hf (at first 2.07 Å away) move by under 0.05 Å on average, its nearest Ca (at first 2.46 Å away) moves about 0.05 Å outwards, and its nearest Sr (at first 2.51 Å away) moves by under 0.05 Å on average.", "No run was made at a negative charge, since the search stops where PBEsol shows no level of the defect's own for more electrons, so such a state isn't ruled out.", "HSE06 often makes so wide a gap too narrow, by a few tenths of an eV or, in the widest, by over 2 eV, so levels may lie further from one edge or both than is given, and one just inside the true gap may be missed."]}, "run_times": {"this_property": ["Our DFT code, r²SCAN single point (20 atoms, 36 k-points): 29 s on 4 vCPUs (Intel Xeon).", "Our DFT code, HSE06 single point with band energies (20 atoms, 24 k-points, bands at 1 k-point): 89 s on 16 vCPUs (Intel Xeon).", "Our DFT code, r²SCAN single point with band energies (20 atoms, 64 k-points, bands at 4 k-points): 43 s on 4 vCPUs (Intel Xeon).", "Our DFT code, r²SCAN DFPT Γ-point phonons, permittivity and Born charges with their ground state (20 atoms, 36 k-points, further k-points of its own for the field's response): 1.8 min on 16 vCPUs (Intel Xeon).", "pydefect, finite-size charge corrections, 10 runs: 1 to 2 s each on 4 vCPUs, summing to 19 s.", "Its runs, timed or not, include those on the perfect crystal, and the semilocal search for the defect's structures."]}}